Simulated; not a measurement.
{"material": "Al0.67Sc0.33N with Ti on 6.25% of the cation sites and compensating vacancies on 2.08% of the cation sites, stress-free", "series": ["Wurtzites with 3 Ti on cation sites and 1 cation vacancy, in a cell of 48 formula units, stress-free: the host changes", "Al0.67Sc0.33N with 3 X on cation sites and 1 cation vacancy, in a cell of 48 formula units, stress-free: the element X changes", "Al0.67Sc0.33N with 3n Ti on cation sites and n cation vacancies, in a cell of 48 formula units, stress-free: the number n changes"], "method": "Plane-wave PAW DFT in our DFT code, with static nuclei, in a neutral periodic cell of 48 formula units, Al28Sc16Ti3N48. Structures were searched with the learned potential PET-MAD, which also proposed the steps, and relaxed on r²SCAN+rVV10's forces at the k-point (¼, ¼, ¼). Values in r²SCAN, PBEsol and LDA are each relaxed again in that functional, on its own lattice, and HSE06's are single points on the r²SCAN+rVV10 structures. Energies, gaps and charges are taken on four k-points that include Γ, after a search for lower electronic states, which also tries spin in the main method, and in the others if the gap is narrow. A gap is between the last filled and the first empty level there, a defect's included. The smooth cutoff is centred at 570 eV, or 510 eV in HSE06. The cell's size and c/a are free, and it keeps its hexagonal or cubic shape. The cations are in one fixed quasi-random arrangement. Coordinations are Hoppe's effective ones, with their weighted bond lengths. PET-MAD tried each compensating vacancy or guest anion on each site in turn, separately in each stress-free phase. The layered structure is the wurtzite's own cell, relaxed with each column's mean buckling held at zero, so it needn't be a minimum. Rock salt and zinc blende have a quasi-random arrangement of their own. Two cells' levels are lined up by the mean electrostatic potential at their N atoms. There is no vibrational, surface or interface energy.", "known_errors": ["The checks against measurements give mean differences, for r²SCAN+rVV10 unless another method is named. Our marks were set beforehand. A value's is in brackets, and changes between compositions or stresses have to be within 50% of their size, with 80% going the right way.", "The lattice constant a, against AlScN and GaScN films: 0.8% off on 13 values (mark 1%); the changes are 31% off; 9 of 9 go the right way. This met our marks.", "The ratio c/a, against AlScN, AlBN, GaScN and ZnMgO films: 0.9% off on 20 values (mark 1.5%); the changes are 33% off; 12 of 12 go the right way. This met our marks.", "The HSE06 gap, against AlScN, AlBN, AlYN and ZnMgO films: 12% off on 13 values (mark 10%); the changes are 39% off; 7 of 8 go the right way. This missed our marks.", "The dopant's share past which rock salt is lower than wurtzite, against where it first appears in films: 33% off on 4 values (mark 25%). This missed our marks. It's 49% against 35 to 40% in AlScN, 37% against 58% in ZnMgO, and 19% against 30% in AlCrN.", "Other dopants weren't checked, nor the effects of vacancies or strain.", "VASP's r²SCAN+rVV10 differs by 1% on 7 energies (of 339 meV per formula unit on average).", "In undoped crystals, on 33 energies (of 350 meV per formula unit on average), the differences from the RPA are 3% for r²SCAN+rVV10, 5% for r²SCAN, 9% for PBEsol, 6% for LDA and 4% for HSE06.", "A doped cell's stress-free phases are searched twice, the second time harder. So a lower form may remain.", "Another quasi-random arrangement of the dopants changed 36 energies between phases by 5% on average, and 27 meV per formula unit at most."], "energy_over_the_wurtzite_phase_meV_per_formula_unit": {"layered hexagonal (held flat)": {"r²SCAN+rVV10": 34.4, "r²SCAN": 42.8, "PBEsol": 6.5, "LDA": -0.7, "HSE06": 33.2, "methods_agree_on_the_sign": "too close to tell"}, "rock salt": {"r²SCAN+rVV10": 42.8, "r²SCAN": 86.6, "PBEsol": -20.9, "LDA": -44.0, "HSE06": 56.4, "methods_agree_on_the_sign": "no"}, "zinc blende": {"r²SCAN+rVV10": 124.8, "r²SCAN": 120.2, "PBEsol": 123.2, "LDA": 133.1, "HSE06": 125.8, "methods_agree_on_the_sign": "yes"}}, "lowest_of_these": {"r²SCAN+rVV10": "wurtzite", "r²SCAN": "wurtzite", "PBEsol": "rock salt", "LDA": "rock salt", "HSE06": "wurtzite"}, "changes": {"from": "AlN with Sc on 33.3% of the cation sites, stress-free", "the layered hexagonal (held flat) phase's energy over the wurtzite phase's, in meV per formula unit": {"r²SCAN+rVV10": -41.2, "r²SCAN": -43.5, "PBEsol": -34.2, "LDA": -31.7, "HSE06": -40.9, "methods_agree_on_the_sign": "yes"}, "the rock salt phase's energy over the wurtzite phase's, in meV per formula unit": {"r²SCAN+rVV10": -59.1, "r²SCAN": -60.8, "PBEsol": -47.3, "LDA": -47.3, "HSE06": -52.6, "methods_agree_on_the_sign": "yes"}, "the zinc blende phase's energy over the wurtzite phase's, in meV per formula unit": {"r²SCAN+rVV10": 21.2, "r²SCAN": 18.1, "PBEsol": 24.3, "LDA": 29.9, "HSE06": 18.9, "methods_agree_on_the_sign": "yes"}, "the wurtzite phase's gap, in eV": {"r²SCAN+rVV10": -1.05, "r²SCAN": -1.09, "PBEsol": -0.96, "LDA": -0.99, "HSE06": -1.05, "methods_agree_on_the_sign": "yes"}, "the wurtzite phase's last filled and first empty levels, in eV": {"HSE06": [0.71, -0.33]}}, "phases": {"wurtzite": {"search": "PET-MAD relaxed 91 starts, of which 91 kept this phase, and r²SCAN+rVV10 refined 10.", "r²SCAN+rVV10": {"a_A": 3.316, "c_A": 4.831, "c_over_a": 1.457, "mean_u": 0.4167, "least_and_most_buckling_of_a_column_A": [-0.09, 0.54], "volume_per_cation_site_A3": 23.0, "by_element": {"Al": {"coordination": 4.0, "bond_A": 1.906, "bader_charge_e": 2.5}, "Sc": {"coordination": 4.1, "bond_A": 2.088, "bader_charge_e": 1.89}, "Ti": {"coordination": 4.1, "bond_A": 1.949, "bader_charge_e": 2.04}, "N": {"coordination": 3.7, "bond_A": 1.951, "bader_charge_e": -2.21}}}, "r²SCAN": {"a_A": 3.317, "c_A": 4.857}, "PBEsol": {"a_A": 3.331, "c_A": 4.766}, "LDA": {"a_A": 3.313, "c_A": 4.69}, "gap_eV": {"r²SCAN+rVV10": 2.65, "r²SCAN": 2.66, "PBEsol": 2.23, "LDA": 2.15, "HSE06": 3.53}, "lowest_sites_found": [{"what": "cation vacancy", "bonded_sites": ["N", "N", "N", "N"], "nearest_dopant_A": 3.3}]}, "layered hexagonal (held flat)": {"r²SCAN+rVV10": {"a_A": 3.446, "c_A": 4.288, "c_over_a": 1.244, "mean_u": 0.5, "least_and_most_buckling_of_a_column_A": [0.0, 0.0], "volume_per_cation_site_A3": 22.05, "by_element": {"Al": {"coordination": 4.5, "bond_A": 1.974, "bader_charge_e": 2.51}, "Sc": {"coordination": 4.8, "bond_A": 2.109, "bader_charge_e": 1.88}, "Ti": {"coordination": 4.7, "bond_A": 1.985, "bader_charge_e": 2.05}, "N": {"coordination": 4.5, "bond_A": 2.014, "bader_charge_e": -2.22}}}, "r²SCAN": {"a_A": 3.451, "c_A": 4.295}, "PBEsol": {"a_A": 3.45, "c_A": 4.273}, "LDA": {"a_A": 3.423, "c_A": 4.234}, "gap_eV": {"r²SCAN+rVV10": 1.55, "r²SCAN": 1.57, "PBEsol": 1.23, "LDA": 1.19, "HSE06": 2.38}, "last_filled_and_first_empty_levels'_shifts_from_the_wurtzite_phase_eV": {"HSE06": [0.63, -0.53]}}, "rock salt": {"search": "PET-MAD relaxed 91 starts, of which 91 kept this phase, and r²SCAN+rVV10 refined 11.", "r²SCAN+rVV10": {"a_A": 4.227, "volume_per_cation_site_A3": 18.88, "by_element": {"Al": {"coordination": 5.8, "bond_A": 2.066, "bader_charge_e": 2.52}, "Sc": {"coordination": 5.9, "bond_A": 2.166, "bader_charge_e": 1.89}, "Ti": {"coordination": 5.7, "bond_A": 2.068, "bader_charge_e": 2.08}, "N": {"coordination": 5.6, "bond_A": 2.095, "bader_charge_e": -2.23}}}, "r²SCAN": {"a_A": 4.233}, "PBEsol": {"a_A": 4.223}, "LDA": {"a_A": 4.188}, "gap_eV": {"r²SCAN+rVV10": 1.04, "r²SCAN": 1.06, "PBEsol": 0.65, "LDA": 0.6, "HSE06": 1.75}, "last_filled_and_first_empty_levels'_shifts_from_the_wurtzite_phase_eV": {"HSE06": [0.47, -1.31]}, "lowest_sites_found": [{"what": "cation vacancy", "bonded_sites": ["N", "N", "N", "N", "N", "N"], "nearest_dopant_A": 3.0}]}, "zinc blende": {"search": "PET-MAD relaxed 91 starts, of which 91 kept this phase, and r²SCAN+rVV10 refined 8.", "r²SCAN+rVV10": {"a_A": 4.553, "volume_per_cation_site_A3": 23.59, "by_element": {"Al": {"coordination": 4.0, "bond_A": 1.91, "bader_charge_e": 2.48}, "Sc": {"coordination": 4.0, "bond_A": 2.074, "bader_charge_e": 1.87}, "Ti": {"coordination": 3.9, "bond_A": 1.912, "bader_charge_e": 2.0}, "N": {"coordination": 3.7, "bond_A": 1.95, "bader_charge_e": -2.19}}}, "r²SCAN": {"a_A": 4.56}, "PBEsol": {"a_A": 4.553}, "LDA": {"a_A": 4.515}, "gap_eV": {"r²SCAN+rVV10": 1.98, "r²SCAN": 2.01, "PBEsol": 1.64, "LDA": 1.64, "HSE06": 2.66}, "last_filled_and_first_empty_levels'_shifts_from_the_wurtzite_phase_eV": {"HSE06": [0.25, -0.62]}, "lowest_sites_found": [{"what": "cation vacancy", "bonded_sites": ["N", "N", "N", "N"], "nearest_dopant_A": 3.2}]}}, "r²SCAN+rVV10_structure_of_the_wurtzite_phase": {"cell_A": [[9.948, 0.0, 0.0], [0.0, 11.486, 0.0], [0.0, 0.0, 9.662]], "fractional_positions": {"Al": "0.9996 0.0116 0.0080; 0.1673 0.2423 0.0054; 0.9986 0.1601 0.2566; 0.9941 0.0052 0.5064; 0.1524 0.2526 0.5057; 0.9981 0.1654 0.7573; 0.1661 0.4045 0.7592; 0.1572 0.9249 0.2590; 0.9927 0.4998 0.5186; 0.1635 0.9279 0.7542; 0.3335 0.1686 0.2665; 0.5052 0.4079 0.2652; 0.5121 0.2470 0.5025; 0.3373 0.4968 0.0146; 0.4985 0.7492 0.0030; 0.5100 0.9210 0.2619; 0.5105 0.7509 0.5070; 0.5032 0.9127 0.7488; 0.8352 0.2424 0.0055; 0.6699 0.1604 0.2599; 0.6733 0.9967 0.5095; 0.8332 0.2424 0.5070; 0.6733 0.1615 0.7533; 0.8357 0.9228 0.2614; 0.6731 0.5059 0.5099; 0.8327 0.7487 0.5221; 0.6678 0.6756 0.7521; 0.8383 0.9258 0.7476", "Sc": "0.1580 0.4072 0.2371; 0.9992 0.4980 0.9730; 0.1656 0.7586 0.9693; 0.1494 0.7520 0.5135; 0.3347 0.0015 0.0042; 0.5024 0.2522 0.0002; 0.3352 0.9963 0.4878; 0.3325 0.1673 0.7329; 0.4999 0.4174 0.7311; 0.3344 0.6754 0.2423; 0.3254 0.4943 0.4819; 0.3360 0.6636 0.7424; 0.6703 0.9977 0.9940; 0.8297 0.4099 0.2573; 0.8393 0.7586 0.9613; 0.6711 0.6720 0.2422", "Ti": "0.9944 0.6749 0.2191; 0.8306 0.4079 0.7390; 0.6598 0.4982 0.9932", "N": "0.9961 0.0030 0.2042; 0.1660 0.2282 0.2020; 0.9945 0.1664 0.4513; 0.1395 0.4104 0.4513; 0.0007 0.0075 0.6996; 0.1488 0.2500 0.7001; 0.0003 0.1732 0.9533; 0.1831 0.4063 0.9643; 0.9893 0.5019 0.1942; 0.1574 0.7656 0.2128; 0.9786 0.6554 0.4525; 0.1482 0.9262 0.4525; 0.9979 0.4753 0.7234; 0.1754 0.7678 0.7300; 0.0014 0.6670 0.0049; 0.1546 0.9380 0.9511; 0.3375 0.0025 0.2321; 0.5030 0.2452 0.2203; 0.3320 0.1849 0.4663; 0.5202 0.4118 0.4643; 0.3373 0.9906 0.7058; 0.5201 0.2430 0.7000; 0.3276 0.1726 0.9494; 0.4953 0.4272 0.9493; 0.3458 0.4887 0.2191; 0.5041 0.7681 0.1974; 0.3419 0.6759 0.4662; 0.5206 0.9102 0.4558; 0.3146 0.4853 0.6949; 0.5124 0.7537 0.7009; 0.3433 0.6564 0.9735; 0.4993 0.9026 0.9433; 0.6698 0.0016 0.2118; 0.8340 0.2349 0.2018; 0.6717 0.1611 0.4558; 0.8290 0.4114 0.4796; 0.6676 0.0015 0.7077; 0.8344 0.2381 0.7019; 0.6776 0.1708 0.9475; 0.8162 0.4022 0.9450; 0.6537 0.4905 0.1924; 0.8378 0.7688 0.1968; 0.6705 0.6655 0.4597; 0.8357 0.9165 0.4600; 0.6768 0.5146 0.7075; 0.8172 0.7658 0.7183; 0.6557 0.6623 0.9565; 0.8511 0.9347 0.9418"}}, "run_times": ["one phase's search with PET-MAD, and its r²SCAN+rVV10 relaxations in our DFT code, 6 runs (95 atoms): 339 to 822 s each on 8 vCPUs (AMD EPYC).", "one route's r²SCAN+rVV10 relaxations and elastic bands in our DFT code, with starts and steps from PET-MAD (95 atoms): 2,209 s on 8 vCPUs (AMD EPYC).", "r²SCAN+rVV10 single points in our DFT code, with a search for lower electronic states and Bader charges (95 atoms): 301 s on 16 vCPUs (AMD EPYC).", "the phases, bands and saddle relaxed again in r²SCAN, in our DFT code, with steps from PET-MAD (95 atoms): 369 s on 8 vCPUs (AMD EPYC).", "r²SCAN single points in our DFT code, with a search for lower electronic states (95 atoms): 120 s on 16 vCPUs (AMD EPYC).", "the phases, bands and saddle relaxed again in PBEsol, in our DFT code, with steps from PET-MAD (95 atoms): 387 s on 8 vCPUs (AMD EPYC).", "PBEsol single points in our DFT code, with a search for lower electronic states (95 atoms): 61 s on 16 vCPUs (AMD EPYC).", "the phases, bands and saddle relaxed again in LDA, in our DFT code, with steps from PET-MAD (95 atoms): 698 s on 8 vCPUs (AMD EPYC).", "LDA single points in our DFT code, with a search for lower electronic states (95 atoms): 48 s on 16 vCPUs (AMD EPYC).", "HSE06 single points in our DFT code, with a search for lower electronic states (95 atoms): 55 s on one H200."]}